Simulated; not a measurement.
{"property": "how strain changes a hop's barrier", "host": "rhombohedral LaAlO3", "formula": "LaAlO3", "defect": "an interstitial Ta", "symbol": "Ta_i", "method": "Plane-wave PAW DFT, in a supercell of 160 sites with one k-point away from Γ, Gaussian smearing of 0.01 eV and no symmetry, at 0 K and without vibrations, dispersion or spin–orbit coupling. The starts are the lowest form and the highest saddle of the lowest path for long-range travel that a search with elastic bands had found in r²SCAN, without strain and with an older build. r²SCAN relaxed the atoms to 0.005 eV/Å without strain, and to 0.01 at each strain of the series. The saddle, to twice those forces, came from a minimum-mode search that tested its curvature and order once but not its ends, and was mostly followed by relaxations across that mode and our own Newton steps along it. HSE06 and PBEsol each moved the atoms again, without strain. Each method has its own lattice and elastic constants, and its cutoff's middle is 570 eV in r²SCAN, 510 eV in HSE06 and 510 eV in PBEsol. Each relaxed cell was searched for lower electronic states, with an open shell's net spin held. A strained one starts from the unstrained structure and magnetic order, so another form may come lower under strain. Dipoles come from the stress less the perfect supercell's, averaged over the defect's own symmetry. Charged formation energies have Kumagai and Oba's correction, with r²SCAN's static permittivity and its slope in the strain. Their dipoles take the band edge's own slope, in place of the program's estimated offset. A barrier is a plain difference of energies.", "known_error": "This kind missed its check against measurements. The main methods missed five measured migration volumes, all small, by 93% of their mean size on average. Only one was in a host with a gap, germanium, where r²SCAN has the right sign but over twice the size. No saddle's anisotropy was checked. A migration volume can depend on the supercell's size, mostly in oxides and Ge. In r²SCAN a larger supercell changed 13 of 77 migration volumes by over 10% and 0.5 Å³, with a median of 19% among those. Ten of them were among the 32 in oxides, and two among the five in Ge.", "definitions": "Strain and stress are positive in tension. The conventional cell's a lies along x and its b in the plane of x and y, and tensors are listed as xx, yy, zz, yz, xz and xy. The elastic dipole is minus the formation energy's slope in the strain, with the atoms' chemical potentials fixed. The relaxation volume is that energy's slope in the pressure, where 1 Å³ is 6.24 meV/GPa. It's the crystal's change of volume at a fixed number of sites. An atom's listed neighbours are only its nearest, and may leave out bonds that are over about a tenth longer. A charged defect's values depend on where its electrons go, and have the Fermi level tied to the valence band's top unless they name the conduction band. Where a strain splits either edge, dipoles and slopes take its mean. The barrier is the saddle's energy over the lowest form's, which needn't lie beside it, and leaves out the defect's formation. The migration dipole is the saddle's less the mean over the lowest form's orientations, and a positive migration volume means that pressure raises the barrier. Under biaxial strain the crystal is a film on the named plane with a free face, and under uniaxial stress a bar along the named direction with free sides, both by linear elasticity. Slopes are for the printed orientation under each equivalent plane or direction. The series takes at each sign the one that lowers the energy most, as if the defect could turn, and does so for the form and the saddle separately, so it gives the easiest copy of this hop, which needn't be enough for long-range travel. The barrier's slopes hold only while a strain splits the lowest form's orientations by less than kT.", "notes": ["This host's stress is far from linear in a strain of 1%, so its elastic constants, and the volumes and slopes that rest on them, are rough.", "In its lowest form the added Ta has taken a site of Al, and the atom between the sites is the Al that it ousted.", "The search for this path had a lower r²SCAN barrier in a larger supercell, so the barrier here, and any rate from it, probably depends on the cell's size.", "This charge needn't be the stable one at a given Fermi level.", "The series changes the barrier by more than the margin at which the search met another form. No such rival was strained, so at the larger strains this needn't be the barrier to travel.", "All the methods share a supercell and k-point that needn't have the host's symmetry. Where an unpaired electron has nearly equal orbitals to choose from, that can pick one or turn the dipole.", "In r²SCAN even the far atoms around the lowest form moved by a mean 0.14 Å, so its dipole probably depends on the supercell.", "At a uniaxial strain of +1% in r²SCAN, the lowest form may have changed its form, as an atom moved 0.31 Å and its energy is 20 meV higher than the stresses account for.", "The series has no value for the lowest form at a biaxial strain of -2%, since the whole supercell distorted, so the strained host may not be stable around it.", "At a uniaxial strain of +1% in r²SCAN, the saddle may have changed its form, as an atom moved 0.20 Å and its energy is 19 meV higher than the stresses account for.", "At some strains the program doubted the state or energy of the saddle (changed_orbitals).", "The series has no value for the saddle at a biaxial strain of -2%, since the whole supercell distorted, so the strained host may not be stable around it.", "The series has no value for the saddle at a uniaxial strain of -1%, since its run didn't finish."], "host_crystal": {"space_group": "R-3c", "a_b_c_Å": {"r²SCAN": [5.369, 5.369, 13.111], "HSE06": [5.359, 5.359, 13.07], "PBEsol": [5.354, 5.354, 13.05]}, "volume_per_atom_Å3": {"r²SCAN": 10.91, "HSE06": 10.83, "PBEsol": 10.8}, "bulk_modulus_GPa": {"r²SCAN": 200, "HSE06": 200, "PBEsol": 195}, "elastic_constants_in_r²SCAN_GPa": {"C11": 335, "C12": 164, "C13": 95, "C14": 47, "C24": -47, "C33": 427, "C44": 114, "C56": 47, "C66": 86}, "band_gap_eV": {"r²SCAN": 4.39, "HSE06": 5.46, "PBEsol": 3.94}, "gap_under_pressure_meV_per_GPa": {"r²SCAN": -5.9, "HSE06": -9.1, "PBEsol": -7.3}}, "lowest_form": {"charge": 2, "net_spin_μB": 1, "structure_in_r²SCAN": {"point_group_within_0.04_Å": "1", "in_words": "One Ta has 6 O at 2.00 to 2.10 Å and 1 Al at 2.54 Å, and lies 0.26 Å from a site of Al, which in the perfect crystal has 6 neighbours at a mean 1.90 Å. One Al lies between the sites, with 2 O at 1.75 Å, 1 Ta at 2.54 Å, 2 La at 2.58 Å and 1 Al at 2.64 Å. The host's other largest moves are La by 0.68 Å, La by 0.68 Å, O by 0.67 Å and O by 0.41 Å. The largest moments, in μB, are 0.20 on Ta, 0.18 on Al, 0.17 on La and 0.17 on La.", "nearest_atoms_Å": ["Ta 0.63 -1.10 0.00", "Al -0.63 1.10 0.00", "O -0.46 2.53 0.99", "O -1.96 1.66 -0.99", "O -0.62 -2.01 1.27", "O 2.04 -0.47 -1.27", "O -0.77 -0.93 -1.42", "O 1.19 0.20 1.41", "O 2.20 -2.08 1.00", "O 0.70 -2.94 -1.00", "La -2.38 -0.07 1.50", "La 1.25 2.03 -1.50", "Al -1.96 3.38 0.00"]}, "Bader_charges_and_volumes_in_r²SCAN": "Ta +2.35 e and 10.2 Å³; Al +1.70 e and 6.5 Å³; the perfect host's Al +2.60 e and 3.0 Å³; the perfect host's La +2.14 e and 16.6 Å³; the perfect host's O -1.58 e and 11.6 Å³", "elastic_dipole_eV": {"r²SCAN": [41.1, 26.3, 55.6, 0.4, 0.9, 12.8], "HSE06": [40.0, 24.3, 59.3, 1.1, 1.8, 13.7], "PBEsol": [37.2, 23.0, 57.7, 1.8, 3.0, 12.4]}, "relaxation_volume_Å3": {"r²SCAN": 32.5, "HSE06": 32.6, "PBEsol": 31.9}, "relaxation_volume_with_the_Fermi_level_at_the_conduction_band_Å3": {"r²SCAN": 30.6, "HSE06": 29.7, "PBEsol": 29.5}}, "saddle": {"charge": 2, "net_spin_μB": 1, "structure_in_r²SCAN": {"point_group_within_0.04_Å": "1", "in_words": "One Ta lies between the sites, with 5 O at 1.97 to 2.13 Å, 1 La at 2.27 Å and 2 Al at 2.60 to 2.61 Å. One La has 1 O at 2.10 Å, 1 Ta at 2.27 Å, 4 O at 2.47 to 2.49 Å, 2 Al at 2.79 Å and 2 O at 2.79 to 2.81 Å, and lies 0.97 Å from a site of La, which in the perfect crystal has 12 neighbours at a mean 2.68 Å. The host's other largest moves are O by 0.55 Å and O by 0.42 Å. The largest moments, in μB, are 0.48 on Ta and 0.23 on La.", "nearest_atoms_Å": ["La -0.59 0.97 -0.02", "Ta 0.59 -0.97 0.02", "O 1.55 -2.69 -0.01", "O 2.44 -0.05 0.10", "O -1.15 -2.11 -0.14", "O -1.64 2.79 -0.03", "O 1.13 -0.88 -2.04", "O 0.17 -1.43 2.05", "O -2.93 0.17 0.04", "O 0.01 1.80 -2.27", "O -1.59 0.88 2.24", "O 1.28 2.60 -0.07", "Al 2.80 -1.54 -1.21", "Al -0.10 -3.21 1.17", "O -1.60 -0.40 -2.24", "Al -0.07 3.45 -1.20", "Al -2.98 1.77 1.17", "O 1.13 1.16 2.20"]}, "Bader_charges_and_volumes_in_r²SCAN": "Ta +1.83 e and 10.8 Å³; La +1.40 e and 16.2 Å³", "elastic_dipole_eV": {"r²SCAN": [32.4, 53.2, 26.9, -1.4, -2.8, -18.3], "HSE06": [30.9, 51.9, 26.3, -1.8, -2.1, -17.6], "PBEsol": [30.1, 50.9, 26.3, -1.4, -2.4, -18.0]}, "relaxation_volume_Å3": {"r²SCAN": 30.2, "HSE06": 29.3, "PBEsol": 29.5}, "relaxation_volume_with_the_Fermi_level_at_the_conduction_band_Å3": {"r²SCAN": 28.3, "HSE06": 26.4, "PBEsol": 27.2}}, "hop": {"largest_moves_between_its_ends": "Ta by (-1.3, -0.8, -2.2) Å and La by (0.6, 0.3, 0.9) Å", "barrier_eV": {"r²SCAN": 1.51, "HSE06": 1.52, "PBEsol": 1.54}, "migration_dipole_eV": {"r²SCAN": [-1.2, 19.6, -28.7, -1.4, -2.8, -18.3], "HSE06": [-1.2, 19.8, -32.9, -1.8, -2.1, -17.6], "PBEsol": [0.0, 20.8, -31.3, -1.4, -2.4, -18.0]}, "migration_volume_Å3": {"r²SCAN": -2.3, "HSE06": -3.3, "PBEsol": -2.3}, "slopes_of_the_barrier": {"meV_per_%_of_biaxial_strain": {"(0 0 1)": {"r²SCAN": -311, "HSE06": -334, "PBEsol": -358}}, "meV_per_%_of_strain_under_uniaxial_stress": {"[1 0 0]": {"r²SCAN": 83, "HSE06": 78, "PBEsol": 122}, "[1 1 0]": {"r²SCAN": 84, "HSE06": 77, "PBEsol": 122}, "[0 1 0]": {"r²SCAN": -376, "HSE06": -376, "PBEsol": -382}}}, "classical_rates_with_an_assumed_prefactor_of_1e13_per_s": {"at_400_°C": {"log10_of_hops_per_s": {"r²SCAN": 1.7, "HSE06": 1.6, "PBEsol": 1.5}, "factor_at_1_GPa_of_pressure": {"r²SCAN": 1.3, "HSE06": 1.4, "PBEsol": 1.3}, "range_of_the_methods_in_decades": 0.2}}}, "agreement_of_the_methods": "Each of the defect's volumes and slopes has 3 methods. Of the 9 that aren't close to zero, they agree on every sign, and their range is a median 7% of the largest size.", "series_in_r²SCAN": {"hydrostatic_pressure": {"volume_change_%": [-1.5, 0.0, 1.5], "pressure_GPa": [3.11, 0.0, -2.89], "lowest_form": {"mean_distance_from_Ta_to_its_6_nearest_O_Å": [2.025, 2.034, 2.043]}, "saddle": {"mean_distance_from_Ta_to_its_5_nearest_O_Å": [2.071, 2.076, 2.087]}, "barrier_eV": [1.47, 1.512, 1.56]}, "biaxial_strain_on_(0 0 1)": {"strain_%": [-2.0, -1.0, 0.0, 1.0, 2.0], "stress_GPa": [-9.87, -4.75, 0.0, 4.41, 8.51], "volume_change_per_unit_strain": 1.56, "lowest_form": {"mean_distance_from_Ta_to_its_6_nearest_O_Å": [null, 2.026, 2.034, 2.043, 2.053]}, "saddle": {"mean_distance_from_Ta_to_its_5_nearest_O_Å": [null, 2.071, 2.076, 2.087, 2.096]}, "barrier_eV": [null, 1.805, 1.512, 1.203, 0.907]}, "uniaxial_stress_along_[1 0 0]_unless_another_is_named": {"strain_%": [-1.0, 0.0, 1.0], "stress_GPa": [-2.92, 0.0, 3.09], "volume_change_per_unit_strain": 0.35, "lowest_form": {"direction": ["[0 1 0]", null, "[1 0 0]"], "mean_distance_from_Ta_to_its_6_nearest_O_Å": [2.033, 2.034, 2.039]}, "saddle": {"direction": [null, null, "[0 1 0]"], "mean_distance_from_Ta_to_its_5_nearest_O_Å": [null, 2.076, 2.082]}, "barrier_eV": [null, 1.512, 1.297]}}, "run_times": ["r²SCAN relaxation and search for lower states of the perfect supercell, in the DFT code (160 atoms): 339 s on 8 vCPUs (AMD EPYC).", "r²SCAN relaxation and search for lower states, in the DFT code (161 atoms): 693 s on 8 vCPUs (AMD EPYC 9755).", "r²SCAN relaxations and searches for lower states under strain of the perfect supercell, in the DFT code, 5 runs (160 atoms): 477 to 950 s each on 8 vCPUs (AMD EPYC).", "r²SCAN relaxations and searches for lower states under strain, in the DFT code (161 atoms): 3,701 s on 8 vCPUs (AMD EPYC 9755).", "r²SCAN saddle search and search for lower states, in the DFT code (161 atoms): 5,299 s on 8 vCPUs (AMD EPYC 9755).", "r²SCAN saddle searches and searches for lower states under strain, in the DFT code (161 atoms): 21,859 s on 8 vCPUs (AMD EPYC).", "HSE06 relaxation and search for lower states of the perfect supercell, in the DFT code (160 atoms): 37 s on one H200.", "HSE06 relaxation and search for lower states, in the DFT code (161 atoms): 49 s on one H100.", "HSE06 saddle search and search for lower states, in the DFT code (161 atoms): 249 s on one H100.", "PBEsol relaxation and search for lower states of the perfect supercell, in the DFT code (160 atoms): 165 s on 8 vCPUs (AMD EPYC).", "PBEsol relaxation and search for lower states, in the DFT code (161 atoms): 519 s on 8 vCPUs (AMD EPYC 9755).", "PBEsol saddle search and search for lower states, in the DFT code (161 atoms): 2,818 s on 8 vCPUs (AMD EPYC 9755)."]}